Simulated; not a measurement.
{"formula": "C18H14Cl2N2Pd", "space_group": "C2/c", "property": "refractive index and optical absorption", "method": {"name": "r²SCAN+rVV10 by independent particles, moved to HSE06's gap, without excitons, local fields, phonons or spin–orbit coupling", "program": "dft", "known_error": "In our tests on three crystals of molecules or rare-gas atoms the refractive index was 6 to 9% too high, partly because their relaxed cells are denser than the measured ones."}, "notes": ["If this gap lies between the filled and the empty d levels of Pd, excitations within that shell can absorb light far below it.", "The onsets rest on HSE06's gap, which is too narrow in such crystals, and leave out excitons, which lower a real edge and so take back much of that error, or reverse it. In our two tests, that gap lay 0.3 and 0.4 eV above the measured edge of absorption.", "The remaining notes are on the crystal's structure and ground state.", "In a crystal of molecules, the gap in r²SCAN+rVV10 was typically 35 to 45% narrower than by G₀W₀ in our tests."], "values": {"refractive_index_at_long_wavelengths": 1.91, "electronic_permittivity": 3.66, "refractive_index_at_589_nm": 1.98, "refractive_index_at_589_nm_by_polarisation": {"at 18° from c": 1.77, "along b": 2.05, "at 45° from a": 2.11}, "birefringence_at_long_wavelengths": 0.306, "birefringence_at_589_nm": 0.345, "abbe_number": 17, "onset_of_direct_absorption_at_1_per_μm_eV": 3.74, "onset_above_band_gap_eV": 0.15, "onset_of_direct_absorption_at_10_per_μm_eV": 3.98, "direct_absorption_at_589_nm_per_μm": 0, "efficiency_of_an_ideal_solar_cell_0.5_μm_thick_by_direct_absorption_percent": 0.5}, "structure": {"cell": {"a": 16.123, "b": 6.798, "c": 15.808, "beta": 117.44}, "sites": [["N", "8f", 0.1091, 0.1848, 0.0337], ["H", "8f", 0.021, 0.3896, 0.9405], ["H", "8f", 0.0509, 0.5077, 0.713], ["H", "8f", 0.0818, 0.1712, 0.7855], ["H", "8f", 0.1426, 0.3571, 0.4779], ["H", "8f", 0.1591, 0.1541, 0.6238], ["H", "8f", 0.1791, 0.2563, 0.2581], ["H", "8f", 0.1915, 0.0643, 0.4], ["Pd", "4a", 0, 0, 0], ["C", "8f", 0.0925, 0.3605, 0.9931], ["C", "8f", 0.1206, 0.4629, 0.7646], ["C", "8f", 0.1371, 0.2791, 0.805], ["C", "8f", 0.1621, 0.5032, 0.015], ["C", "8f", 0.1942, 0.4008, 0.2908], ["C", "8f", 0.1978, 0.1359, 0.1001], ["C", "8f", 0.2163, 0.051, 0.6433], ["C", "8f", 0.228, 0.2256, 0.874], ["C", "8f", 0.2482, 0.04, 0.9186], ["Cl", "8f", 0.0102, 0.1096, 0.3668]], "relaxed_in": "r²SCAN+rVV10", "starting_structure": "a measured one from the Crystallography Open Database"}, "ground_state": {"method": "r²SCAN+rVV10", "program": "dft", "energy_above_hull_meV_per_atom": 204, "magnetic_order": "none"}, "notes_on_the_results": {"notes": ["Every transition is moved up by 1.13 eV, which makes the least direct gap 3.65 eV, as in HSE06. The band gap in HSE06 is 3.59 eV, and without phonons nothing is absorbed between the two.", "The transition across r²SCAN+rVV10's least direct gap, at Γ, is forbidden or nearly so: its Kane energy 2|p|²/m is under 0.01 eV. The first transition at that point whose mean Kane energy is 1 eV or more lies 1.37 eV higher.", "Some polarisation reaches 1 per μm at 3.66 eV, and at 3.92 eV all of them do, a spread of 0.26 eV. The first polarisation lies along b and the last at 50° from a, 90° apart. In between, the strongest absorption falls back to 1.6 per μm, at 3.87 eV.", "Up to 11 eV, the mean ε₂, smoothed by 0.1 eV, has 5 peaks, of which the lowest in energy and the most prominent are 2.4 at 4.5 eV, 5.9 at 5.7 eV, 4.9 at 6.4 eV and 2.2 at 7.6 eV."]}, "run_times": {"this_property": ["HSE06 single point with band energies (74 atoms, 15 k-points, bands at 8 k-points): 59 s on 32 vCPUs (Intel Xeon).", "r²SCAN+rVV10 single point with independent-particle optics (74 atoms, 25 k-points, 321 bands, k·p interpolation between the k-points): 41 s on 16 vCPUs (AMD EPYC).", "r²SCAN+rVV10 single point with independent-particle optics (74 atoms, 25 k-points, 1 k-point for the optics, 115 empty bands): 49 s on 16 vCPUs (Intel Xeon).", "Together these used 55 vCPU-minutes."]}}